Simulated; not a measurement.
{"formula": "AgZrGe2O7", "space_group": "C2", "property": "relaxed structure and formation energy", "method": {"name": "r²SCAN", "program": "dft", "known_error": "On oxides and halides in our tests, it missed measured formation enthalpies by 0.07 eV per atom and volumes by 1% on average. Its competing phases and elements may have used one too. Put on one zero, their energies agreed within 0.13 meV per atom in nine of ten, but about one magnetic run in fifty ended in another state."}, "notes": ["A learned potential took the relaxation's first steps, and DFT finished it. No distortion of lower symmetry was looked for, except any that an order of spins or orbitals brings, so the crystal may be unstable against one.", "The hull is built from a list of measured and predicted phases of these elements, in the same method. Most of those were relaxed by a learned potential and then loosely by DFT, which in a few left the potential's cell as it was.", "In our tests the cohesive energies of 22 transition metals missed by 0.4 eV per atom on average, and a compound carries its elements' errors in proportion.", "A label such as O1 counts that element's sites, in the structure's order.", "The formation energy is relative to fcc Ag, ω-Zr (lower in r²SCAN than its usual form), diamond Ge and O₂ molecules.", "Our list of phases has no other structure of this formula, so none was compared.", "Its gap is called direct or indirect in the zone of the magnetic cell, which is twice as large as the crystal's primitive cell and folds its bands.", "r²SCAN can choose the wrong magnetic order, or give one to a crystal that really has none."], "caution": "Some of these results are doubtful; see the notes after them.", "values": {"formation_energy_eV_per_atom": -1.979, "energy_above_hull_meV_per_atom": 73, "cohesive_energy_eV_per_atom": 5.27, "band_gap_eV": 0.73, "gap_is_direct": false, "least_direct_gap_eV": 0.9, "density_g_per_cm3": 5.16, "volume_Å3_per_atom": 13.34, "magnetic_order": "antiferromagnetic", "kind_of_order_is_decided_in_this_method": true, "net_moment_μB_per_formula_unit": 0.0, "dimensions_of_bonding": 3, "is_polar": true, "nearest_neighbours_Å": {"Ge–O": 1.73, "Zr–O": 2.0, "Ag–O": 2.2}, "neighbours": {"Ag": "6 O (2 at 2.20, 2 at 2.21 and 2 at 2.92 Å) [2 more O at 3.10 Å]", "Zr": "6 O (2 at 2.00 and 4 at 2.14 Å) [ZrO₆ octahedron, angles 80 to 102°]", "Ge": "4 O (1 at 1.73, 2 at 1.75 and 1 at 1.76 Å) [GeO₄ tetrahedron, angles 100 to 115°]", "O1": "2 Ge at 1.75 Å (134° apart)", "O2 and O4": "1 Ge at 1.75 to 1.76 Å, 1 Zr at 2.14 Å and 1 Ag at 2.20 to 2.21 Å", "O3": "1 Ge at 1.73 Å, 1 Zr at 2.00 Å (Ge–O–Zr 154°) and 1 Ag at 2.92 Å"}, "shortest_distances_of_other_pairs_Å": {"Ge–Ge": 3.23, "Ag–Zr": 3.35, "Ag–Ge": 3.36, "Zr–Ge": 3.46}, "lowest_mixture_of_other_formulas": [{"formula": "ZrGeO4", "space_group": "I4_1/a", "share_of_atoms": 0.545, "formation_energy_eV_per_atom": -2.801, "structure_is_from": "the Materials Project"}, {"formula": "GeO2", "space_group": "P4_2/mnm", "share_of_atoms": 0.273, "formation_energy_eV_per_atom": -1.818, "structure_is_from": "the Materials Project"}, {"formula": "AgO", "space_group": "P2_1/c", "share_of_atoms": 0.182, "formation_energy_eV_per_atom": -0.156, "structure_is_from": "the Materials Project"}], "energy_above_that_mixture_meV_per_atom": 73}, "structure": {"cell": {"a": 6.955, "b": 8.741, "c": 4.973, "beta": 103.91}, "sites": [["Ag", "2a", 0, 0, 0], ["Zr", "2a", 0, 0.6172, 0], ["Ge", "4c", 0.2095, 0.2888, 0.4143], ["O", "2b", 0, 0.2112, 0.5], ["O", "4c", 0.1069, 0.8035, 0.2759], ["O", "4c", 0.1654, 0.465, 0.254], ["O", "4c", 0.2466, 0.6482, 0.8181]], "relaxed_in": "r²SCAN", "before_relaxation": {"source": "a calculated one from the Open Quantum Materials Database", "space_group": "C2", "cell": {"a": 6.951, "b": 8.791, "c": 4.944, "beta": 103.09}, "sites": [["Ag", "2a", 0, 0, 0], ["Zr", "2a", 0, 0.6149, 0], ["Ge", "4c", 0.2119, 0.2892, 0.4155], ["O", "2b", 0, 0.2107, 0.5], ["O", "4c", 0.102, 0.803, 0.2765], ["O", "4c", 0.1687, 0.4654, 0.2557], ["O", "4c", 0.2468, 0.6467, 0.8184]]}}, "notes_on_the_results": {"notes": ["Through its 6 O, Ag shares edges with 3 Zr, and corners with 6 Ge. Through its 6 O, Zr shares edges with 3 Ag, and corners with 6 Ge. Through its 4 O, Ge shares corners with 3 Ag, 3 Zr and 1 Ge (Ge–O–Ge 134°).", "Without a U, the gap in r²SCAN of a compound with moments on an open d shell can be several times too narrow."]}, "run_times": {"relaxation_and_ground_state": ["The learned potential PET-MAD, first guess at the structure, which DFT may not use (11 atoms): 18 s on 4 vCPUs (AMD EPYC).", "r²SCAN single point, 7 runs (11 atoms): from 14 s (147 k-points, light settings) to 24 s (160 k-points, spin-polarised, light settings) on 4 vCPUs (AMD EPYC), summing to 2.1 min.", "r²SCAN single point, 7 runs (spin-polarised): from 14 s (22 atoms, 72 k-points, light settings) to 25 s (22 atoms, 144 k-points) on 16 vCPUs (AMD EPYC), summing to 2.3 min.", "r²SCAN relaxation (11 atoms, 147 k-points, spin-polarised, 6 steps): 21 s on 16 vCPUs (AMD EPYC).", "r²SCAN single point with band energies, 3 runs (22 atoms, 144 k-points, spin-polarised): from 30 s (bands at 11 k-points) to 91 s (bands at 149 k-points) on 16 vCPUs (AMD EPYC), summing to 2.9 min.", "Together these used 99 vCPU-minutes."]}}